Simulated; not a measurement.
{"formula": "Pd4AuAl", "space_group": "Cmmm", "property": "relaxed structure and formation energy", "method": {"name": "r²SCAN", "program": "dft", "known_error": "On alloys and other crystals with few anions or none in our tests, it missed measured formation enthalpies by 0.05 eV per atom and volumes by 1.5% on average. Its competing phases and elements may have used any of our builds. Put on one zero, their energies agreed within 0.13 meV per atom in nine of ten, but about one magnetic run in fifty ended in another state."}, "notes": ["A learned potential took the relaxation's first steps, and DFT finished it. No distortion of lower symmetry was looked for, except any that an order of spins or orbitals brings, so the crystal may be unstable against one.", "The values with spin–orbit coupling rest on a further run, with no atom moved. All the others leave it out.", "The hull is built from a list of measured and predicted phases of these elements, in the same method. Most of those were relaxed by a learned potential and then loosely by DFT, which in a few left the potential's cell as it was.", "In our tests the cohesive energies of 22 transition metals missed by 0.4 eV per atom on average, and a compound carries its elements' errors in proportion.", "The states at the Fermi level are averaged over about 0.1 eV.", "A label such as Pd1 counts that element's sites, in the structure's order.", "The formation energy is relative to fcc Pd (ferromagnetic in r²SCAN, unlike the real metal; the moments lower that metal by about 10 meV per Pd atom), fcc Au and fcc Al.", "Our list of phases has no other structure of this formula, so none was compared."], "structure": {"cell": {"a": 4.053, "b": 11.122, "c": 4.014}, "sites": [["Pd", "4i", 0, 0.3371, 0], ["Pd", "4j", 0, 0.1633, 0.5], ["Au", "2a", 0, 0, 0], ["Al", "2c", 0.5, 0, 0.5]], "relaxed_in": "r²SCAN", "before_relaxation": {"source": "a calculated one from the Alexandria database", "space_group": "Cmmm", "cell": {"a": 4.088, "b": 11.274, "c": 4.044}, "sites": [["Pd", "4i", 0, 0.3371, 0], ["Pd", "4j", 0, 0.1636, 0.5], ["Au", "2a", 0, 0, 0], ["Al", "2c", 0.5, 0, 0.5]]}}, "values": {"formation_energy_eV_per_atom": -0.418, "energy_above_hull_meV_per_atom": 53, "cohesive_energy_eV_per_atom": 4.32, "band_gap_eV": 0.0, "states_at_fermi_level_per_eV_per_atom": 0.35, "unenhanced_sommerfeld_coefficient_mJ_per_K2_per_mol_of_atoms": 0.81, "density_g_per_cm3": 11.92, "volume_Å3_per_atom": 15.08, "magnetic_order": "none", "formation_energy_with_spin_orbit_eV_per_atom": -0.424, "band_gap_with_spin_orbit_eV": 0.0, "states_at_fermi_level_with_spin_orbit_per_eV_per_atom": 0.35, "dimensions_of_bonding": 3, "is_polar": false, "nearest_neighbours_Å": {"Pd–Al": 2.7, "Pd–Au": 2.71}, "neighbours": {"Pd1": "2 Al at 2.70 Å, 2 Au at 2.72 Å and 8 Pd (2 at 2.79, 2 at 2.80 and 4 at 2.85 Å) [cuboctahedron]", "Pd2": "2 Au at 2.71 Å, 2 Al at 2.72 Å and 8 Pd (2 at 2.79, 2 at 2.80 and 4 at 2.85 Å) [cuboctahedron]", "Au": "8 Pd (4 at 2.71 and 4 at 2.72 Å) and 4 Al at 2.85 Å [cuboctahedron]", "Al": "8 Pd (4 at 2.70 and 4 at 2.72 Å) and 4 Au at 2.85 Å [cuboctahedron]"}, "lowest_mixture_of_other_formulas": [{"formula": "Pd8AuAl2", "space_group": "C2/m", "share_of_atoms": 0.407, "formation_energy_eV_per_atom": -0.502, "structure_is_from": "Alexandria"}, {"formula": "Pd13Al5", "space_group": "C2/m", "share_of_atoms": 0.333, "formation_energy_eV_per_atom": -0.714, "structure_is_by_analogy": true}, {"formula": "PdAu", "space_group": "I4_1/amd", "share_of_atoms": 0.259, "formation_energy_eV_per_atom": -0.111, "structure_is_from": "our own calculations"}], "energy_above_that_mixture_meV_per_atom": 53}, "notes_on_the_results": {"notes": ["No lower state came from starting with parallel spins."]}, "run_times": {"relaxation_and_ground_state": ["The learned potential PET-MAD, first guess at the structure, which DFT may not use (6 atoms): 12 s on 4 vCPUs (AMD EPYC).", "r²SCAN single point, 5 runs (6 atoms): from 9 s (120 k-points, spin-polarised) to 22 s (972 k-points) on 4 vCPUs (Intel Xeon), summing to 76 s.", "r²SCAN relaxation (6 atoms, 400 k-points, 5 steps): 23 s on 4 vCPUs (Intel Xeon).", "r²SCAN single point with band energies (6 atoms, 480 k-points, bands at 375 k-points): 11 s on 16 vCPUs (Intel Xeon).", "r²SCAN single point with density of states (6 atoms, 256 k-points, 2,048-point k-mesh for the density of states): 27 s on 4 vCPUs (Intel Xeon).", "r²SCAN+SOC single point with density of states (6 atoms, 256 k-points, 2,048-point k-mesh for the density of states): 35 s on 16 vCPUs (Intel Xeon).", "Together these used 21 vCPU-minutes."]}}